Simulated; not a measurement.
{"formula": "KAc2US6", "space_group": "R3", "property": "electric field gradients and quadrupole couplings", "method": {"name": "r²SCAN+rVV10", "program": "dft", "known_error": "In our tests on 74 crystals, none a known magnet or with a U, 83 quadrupole couplings lay typically 10% from the measured ones, but small ones can be far off, and in four salts with nearly degenerate d orbitals Fe's Mössbauer splittings were mostly 1.6 to 3 times too large."}, "notes": ["The gradients are for atoms at rest. Vzz is the tensor's principal value of largest size. A coupling is the size of eQVzz/h, for the isotope's tabulated quadrupole moment Q (Stone, IAEA, INDC(NDS)-0833, 2021). A site's number counts its element's sites in the structure's order.", "Spin–orbit coupling is left out, which can move the gradients at and beside U. In our tests it moved some heavy elements' by next to nothing, and Bi's in Bi₂Se₃ by over half.", "We haven't compared a gradient at Ac1 and Ac2 with measurement, so the known error doesn't cover it.", "The gradients are those of the magnetic state, whose order, uneven filling of the orbitals or slight distortion can give a site a gradient or an asymmetry that the structure's symmetry forbids. Where it makes a site's atoms differ, the largest is given. An NQR line leaves out the hyperfine field of that order, which would split it.", "The remaining notes are on the crystal's structure and ground state.", "A partly filled 5f shell has several states in r²SCAN, and a calculation can end in one that is up to 0.1 eV per atom above the lowest, with another gap and another ranking of the magnetic orders.", "The ground state's moments on uranium are the spins alone, without the orbital moments that spin–orbit coupling brings. The real moments on uranium, and their order, may be quite different, or they may vanish.", "r²SCAN puts the filled 5f levels of uranium too high and the empty ones too low, so the real gap may be much wider than r²SCAN's.", "With spin–orbit coupling a gap in r²SCAN+rVV10 is usually too narrow, so it needn't be nearer the real one than the gap without.", "r²SCAN+rVV10 can choose the wrong magnetic order, or give one to a crystal that really has none."], "caution": "The crystal's structure or ground state is in some doubt; see the notes after the results.", "values": {"sites": {"K": {"Vzz_1e21_V_per_m2": 1.28, "asymmetry": 0.0, "Vzz_axis": "along c", "isotope": "39K", "quadrupole_coupling_size_MHz": 1.87, "highest_NQR_line_MHz": 0.933}, "Ac1": {"Vzz_1e21_V_per_m2": 14.7, "asymmetry": 0.0}, "Ac2": {"Vzz_1e21_V_per_m2": 9.63, "asymmetry": 0.0}, "U": {"Vzz_1e21_V_per_m2": null}, "S1": {"Vzz_1e21_V_per_m2": -0.81, "asymmetry": 0.56, "isotope": "33S", "quadrupole_coupling_size_MHz": 1.37, "highest_NQR_line_MHz": 0.719}, "S2": {"Vzz_1e21_V_per_m2": -1.66, "asymmetry": 0.5, "isotope": "33S", "quadrupole_coupling_size_MHz": 2.79, "highest_NQR_line_MHz": 1.45}}}, "structure": {"cell": {"a": 7.425, "c": 18.901}, "sites": [["K", "3a", 0, 0, 0], ["Ac", "3a", 0, 0, 0.214], ["Ac", "3a", 0, 0, 0.7282], ["U", "3a", 0, 0, 0.5191], ["S", "9b", 0.0498, 0.3428, 0.1143], ["S", "9b", 0.0681, 0.6766, 0.2745]], "relaxed_in": "r²SCAN+rVV10", "starting_structure": "a calculated one from the Alexandria database"}, "ground_state": {"method": "r²SCAN+rVV10", "program": "dft", "energy_above_hull_meV_per_atom": 111, "magnetic_order": "ferromagnetic", "kind_of_order_is_decided_in_this_method": false}, "notes_on_the_results": {"notes": ["In 10²¹ V/m², Vzz comes out as −1.53 (asymmetry 0.00) at U. That isn't given as a value, since the f shell may be partly filled, and this calculation can't be relied on for which of its orbitals are filled.", "The remaining notes are on the crystal's structure and ground state.", "The magnetic order is undecided, since the lowest states are too close to rank with confidence. The spins lie 7.4 Å or more apart and hardly couple, so they would be paramagnetic at all but the lowest temperatures."]}, "run_times": {"this_property": ["r²SCAN+rVV10 single point with electric field gradients (10 atoms, 128 k-points, spin-polarised): 32 s on 16 vCPUs (Intel Xeon)."]}}